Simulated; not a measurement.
{"formula": "Li3Pd2Ga3", "space_group": "R3m", "property": "Bader charges", "method": {"name": "r²SCAN, with Bader's analysis of the density", "program": "our DFT code", "known_error": "In our tests on over 100 crystals, our DFT code's and VASP's mean charges of an element differed by 0.01 e in the median, and by about 0.3 e at most, in perchlorates, where our DFT code's match a calculation with all the electrons."}, "notes": ["Sites are numbered by element in the order of the structure's list, and are given only where an element's atoms differ by 0.05 e or more.", "A Bader charge is not an oxidation state: in a salt it's usually smaller, and in an alloy it also counts how the atoms share the space.", "Our own script averages the atoms' charges, and gives any maximum of the density on a bond between two like atoms of a non-metal or metalloid to those atoms.", "Electrons between the atoms, as in an electride, count as an atom's unless the density has a maximum there."], "structure": {"cell": {"a": 4.3, "c": 21.022}, "sites": [["Li", "3a", 0, 0, 0], ["Li", "3a", 0, 0, 0.1268], ["Li", "3a", 0, 0, 0.5002], ["Pd", "3a", 0, 0, 0.2536], ["Pd", "3a", 0, 0, 0.7467], ["Ga", "3a", 0, 0, 0.3787], ["Ga", "3a", 0, 0, 0.6235], ["Ga", "3a", 0, 0, 0.8719]], "relaxed_in": "r²SCAN", "starting_structure": "a calculated one from the Alexandria database"}, "values": {"mean_charges_e": {"Li": 0.85, "Pd": -1.21, "Ga": -0.04}, "charges_of_unlike_sites_e": {"Pd1": -1.15, "Pd2": -1.27, "Ga1": -0.05, "Ga2": 0.11, "Ga3": -0.18}, "mean_basin_volumes_Å3": {"Li": 3.3, "Pd": 23.9, "Ga": 18.1}}, "ground_state": {"method": "r²SCAN", "program": "our DFT code", "energy_above_hull_meV_per_atom": 7, "magnetic_order": "none"}, "run_times": {"this_property": ["Our DFT code, r²SCAN single point with Bader charges (8 atoms, 864 k-points): 33 s on 4 vCPUs (Intel Xeon)."]}}